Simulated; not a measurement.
{"film": "Ir", "face": "Ir(111)", "precursor": "Ir(C2H4)2Cp", "co_reactants": ["CH3CH(CH3)OH"], "abbreviations": {"CpH": "cyclopentadiene, C5H6", "Cp": "cyclopentadienyl, C5H5"}, "about": "A calculated cycle of thermal atomic layer deposition (ALD), in growth on one face of the film itself, so it says nothing of nucleation on another material. Its values are calculated, and use a measurement only where they say so. The precursor and the process may never have been tried, and volatility wasn't calculated. * marks an adsorbed species, (g) a gas and (s) a solid. Formulas show which atoms are joined, and no multiple bonds.", "caveat": "In rev-vdW-DF2's tests of this slab with Cl, CO and an adatom, a finer k-mesh than the energies' moved an energy of adsorption by up to 0.02 eV (1.0%), a wider cell (where the site was the same) by 0.05 eV (2.3%), and more held layers by 0.06 eV (2.9%), where the percentages are of those energies' mean size.", "series": ["Thermal ALD on Ir(111) with CH3CH(CH3)OH, in which the metal's precursor changes", "Thermal ALD on Ir(111) from Ir(C2H4)2Cp, in which the co-reactant changes", "Thermal ALD from Ir(C2H4)2Cp and CH3CH(CH3)OH, in which the film or its face changes"], "conditions": "Ir(C2H4)2Cp at 10 Pa for 2 s, then CH3CH(CH3)OH at 100 Pa for 10 s, each followed by 5 s in vacuum.", "method": {"slab": "The slab was cut from the crystal at rev-vdW-DF2's lattice (a = 3.859 Å), and is 11.1 Å thick, with its lowest 67% of atoms held.", "dft": "Plane-wave PAW DFT in our DFT code. Each adsorbed fragment and each step was calculated alone on a slab about 11 to 14 Å wide. Learned potentials proposed poses and paths, and rev-vdW-DF2 gave the structures and the adsorbates' harmonic vibrations. r²SCAN+rVV10, optB88-vdW and RPBE are single points on those. optB88-vdW is close kin to rev-vdW-DF2, so their agreement shows little. RPBE has no dispersion, and can leave a molecule unbound on those structures, which acts as a false barrier to its landing, so its kinetics means little for bulky precursors.", "network": "The steps were listed by rule: the loss of each ligand, the scissions of small fragments, chosen transfers of H and of ligands, and the ways to volatile products. A step outside that list may be faster. A metal complex or silane that any of our cycles doses is taken only in the pose in which it lands, even where a step makes it on the face. Some have a form that is lower by 0.2 to about 2 eV, so such a step can be far too slow. A larger ligand breaks down only by the one or two routes that a rough search with the learned potential PET-MAD found easiest, and takes H in one order. That choice matters: for one Ru precursor, adding other cycles' carbon fragments cut the growth 7 to 600 times, and the precursor's own deposition thousands of times.", "rates": "Harmonic transition-state theory, on the adsorbates' own modes less a saddle's lowest, with those under 50 cm⁻¹ raised to that, and ideal gases with their full entropy. There's no tunnelling, and equivalent paths count once. Diffusion and a molecule's landing in its adsorbed state are assumed to have no barrier. An atom joins or leaves a solid, with no barrier, as a bare adatom. On a flat face a lone one usually lies well above the solid, so the last ligand may leave more easily at a real step or island. A metal atom can also do so with one of the face's O, as at a kink, and in a further run with one halogen. Either can give etching, which may or may not be real. Where DFT's layers of a compound film's own elements, or of Al or Zn, gather into islands, atoms also pass straight between those and the solids, which can speed etching as well as growth, though a step's values are a lone adatom's. Other atoms first have to leave theirs.", "simulation": "Our own mean-field rate equations, with 15 sites a nm² and nothing fitted to measurements, ran from the clean face for up to 100 cycles. Residues can go on building up for thousands, so even a growth that isn't marked as still changing may later fall, or stop. By-products never return, one with a metal, Si or B but no C or H leaves no faster than its vapour pressure in that functional allows (where it isn't also a reactant, and the calculated solids and 100 Pa of O2 can make it up; RPBE's is often many powers of ten above the others', and can give false etching), and the face keeps its structure. In a cycle, residues stay on top and block the face, and a solid that their chemical potentials favour is only noted. The precursor was also run by itself, on the steps that all its cycles on this face share, and once more with its metal's carbides, nitrides, oxides and phosphides free to grow and one atomic layer of the film within reach. Any carbon of its own can also become graphite, with no barrier, in a third such run, and in no other. In those three its own O, and its N except on a nitride, are crowded as its other fragments are. No other solid has a surface of its own, so the model can miss the growth of an oxide that ends a real window. The cycles ended sooner only where they repeated exactly, or were very slow to integrate. Any others are marked as still changing if their deposit varied by over 5% plus 0.005 atoms a nm² in the last 30, unless they swing. A swing's mean can depend on the time steps. Bare foreign adatoms that are under 1e-20 a site name no solid, unless the face also holds islands of them, or bare carbon chains.", "crowding": "A fragment's binding weakens as in DFT's layers of it, or of one with the same two or more atoms other than H, and steeply beyond the densest, which a small cell can make too sharp for a large ligand. Any other, and NH3, is raised by the layer's spreading pressure times its van der Waals footprint, and if it's volatile by at most its binding. Any attraction in DFT's layers is left out, unless single atoms gather into islands. A gas with a calculated vapour pressure counts as volatile above 1e-4 Pa, a sharp switch that can itself start or stop the growth. Only this cycle's own layers lend their curves, so another cycle on this face may crowd the same fragment differently. A molecule that may lie on top of the layer takes almost no room, so one that evaporates slowly can pile up past a layer. A metal complex's saddle is raised as its reactants are, and any other by the mean of its two sides. There are no hydrogen bonds between unlike species, so NH3 and H2O are hindered too much. In 5678 of our rev-vdW-DF2 calculations of a fragment or a saddle in a layer of another, made after this rule was chosen, the mean rise was 0.52 eV, and 0.80 eV by this rule, whose mean error was 0.50 eV (77% of the rises' mean size). 40% of those layers were of O, CO, Cl or F, and 75% on pure metals. A full layer can jam, since a step's products need their whole size in it, which can give a false lack of growth. Growth can be very sensitive to those sizes: making one residue 7% smaller cut one cycle's a hundredfold, and giving fragments that differ only in H their own sizes, in place of one, moved some onsets by over 200 K, in several functionals alike. The model also assumes that H crowds only H, that bare metal atoms crowd only each other, that a co-reactant's own O, N, halogen, Si, B, Al or Zn species crowd only each other (but for O beside a halide or oxide precursor), and that all the rest crowd each other. In DFT's layers those groups do crowd each other. The assumption stands in for a real layer's defects and for reactions on top of it, so the groups' amounts can add up to more than a real face holds. One further run has a single group. Where a layer was calculated in two cells, and its lone fragment binds more strongly in the wider one than in the narrower, that gain is left out, as is any smaller repulsion."}, "checks_against_measurements": ["This model missed our pass mark against published processes (70% of each outcome right, and temperatures within 50 K, better than guessing their median and 75% in order). So did an earlier version, whose cases guided its changes. It ran at its own doses, on flat faces, and is fitted to no case, but wasn't built blind to any. Growth counted, self-limited or not, at any temperature that the paper tried, unless one foreign solid stayed favoured. The figures are rev-vdW-DF2's. Its new cases are too few for a pass. Of 6 processes that grew the metal, it grew it in 3, but all of those are just old cases with one more dose. In 6 that grew an oxide or a nitride, it grew no metal, but nothing else either. For 7 precursors, its temperatures of decomposition were a mean 219 K from the published ones (42% of the absolute temperature; +162 K with its sign), or 120 K (23%; +40 K) if their carbon can become graphite, against 85 K for guessing their median. Many of the published ones are only upper bounds, and one is disputed. On the old cases, which are no test of the changes, it grew the metal in 19 of the 24 that did (RPBE in 4, and rev-vdW-DF2 in 2 if every adsorbate crowds every other), and wrongly in 3 of the 11 that didn't. It was off by 78 K (16%; +58 K) in 18 lowest reported temperatures of growth, against 47 K for guessing, and by 267 K (50%; +255 K) in 8 of decomposition, or 126 K (24%; +37 K) with graphite, against 86 K. Temperatures outside 50 to 650 °C count as those ends, and without graphite 9 of the 15 precursors didn't decompose below 650 °C. Most of the processes that grew the metal burn the ligands of Ru, Rh or Ir, and none confirms the model's growth from a chloride, or of a silicide or an aluminide.", "Against the tabulated enthalpies of 26 whole reactions of 12 precursors (halides, carbonyls and RuO₄), for each molecule of precursor, the mean absolute error was 1.57 eV (47% of the mean size) in rev-vdW-DF2, 1.59 (47%) in r²SCAN+rVV10, 1.94 (57%) in optB88-vdW and 1.76 (52%) in RPBE. Every one was too far uphill in every method, so the methods' spread doesn't show this error. VASP repeated three of them in all but RPBE, and was a further 0.05 to 0.36 eV uphill (2% to 13% of the error). In rev-vdW-DF2, 93 differences between them of over 0.3 eV (5.1 on average) were 15% off, and 95% had the right sign. So rev-vdW-DF2 missed our pass mark (0.5 eV and 15%). For 3 that burn two precursors' ligands, the mean absolute error was 5.53 eV (8.9% of the mean size) in rev-vdW-DF2, 4.46 (7.1%) in r²SCAN+rVV10, 5.67 (9.1%) in optB88-vdW and 4.88 (7.8%) in RPBE. So rev-vdW-DF2 missed our pass mark (the same).", "Against 15 barriers of small molecules on Ru, Rh, Ir and NiAl, derived from measurements (three are those of functionals that match molecular beams, one of them RPBE), the mean absolute error was 0.41 eV (46% of the mean size) in rev-vdW-DF2, 0.50 (55%) in r²SCAN+rVV10, 0.35 (39%) in optB88-vdW and 0.16 (18%) in RPBE. On average rev-vdW-DF2 put the 7 from the gas 0.56 eV (77%) too low, the 5 splittings on the surface 0.29 eV (31%) too low and the 3 recombinations 0.28 eV (22%) too high. In rev-vdW-DF2, 29 differences between them of over 0.2 eV (0.87 on average) were 58% off, and 86% had the right sign. So rev-vdW-DF2 missed our pass mark (0.2 eV and 25%, with differences under 50% off and 85% right in sign). RPBE met it. Trends between faces are barely tested. No measured case had a halogen, a precursor or a large ligand, or was on Mo or a silicide.", "Against 9 binding energies of H, O and small molecules on Ru, Rh and Ir, derived from measurements, the mean absolute error was 0.33 eV (29% of the mean size) in rev-vdW-DF2, 0.49 (43%) in r²SCAN+rVV10, 0.33 (29%) in optB88-vdW and 0.29 (25%) in RPBE. In rev-vdW-DF2, all of them were too strong. RPBE's error is mostly that of NH₃ and two alkanes, which it binds too weakly or not at all. In rev-vdW-DF2, 7 differences between them of over 0.2 eV (0.61 on average) were 25% off, and 100% had the right sign. So rev-vdW-DF2 missed our pass mark (0.2 eV and 25%, with differences under 50% off and 85% right in sign). Trends between faces are barely tested. No measured case had a halogen, a precursor or a large ligand, or was on Mo or a compound."], "this_network": {"fragments": 80, "steps": {"with a saddle": 107, "with no saddle on their lowest proposed path": 1, "with an estimated top": 4}, "layers": 13}, "how_steps_are_given": "Each functional's list is the reaction energy and the barrier (electronic, in eV), and log10 of the rate constant per second at 200, 300 and 400 °C. All are for the bare face, and count from reactants that lie apart, so crowding changes them. A rate is the constant times each reactant's coverage, and a landing's is for one site at its dose's pressure. The bonds and the prefactor are rev-vdW-DF2's, and the prefactor goes with the electronic barrier at 300 °C. The lists of fastest steps rank only scissions, chosen transfers and desorption, and not additions or most other reverse steps, which may be faster.", "cycle": {"simulation": "rev-vdW-DF2's at 400 °C", "outcome": "no growth of Ir, with solid C favoured", "route": "A closed route for one unit of film, which doesn't run at any useful rate. It's pieced together from the commonest steps in any of that simulation's cycles, with a preference for taking up a co-reactant and for ordinary by-products.", "net": {"reaction": "Ir(C2H4)2Cp(g) + 5/2 CH3CH(CH3)OH(g) → Ir(s) + 5/2 CH3C(CH3)O(g) + 9/2 C2H4(g)", "electronic energy, and free energy at 200, 300 and 400 °C with each gas at 1 bar, in eV": {"rev-vdW-DF2": [1.64, -1.68, -2.29, -2.9], "r²SCAN+rVV10": [1.98, -1.34, -1.96, -2.57], "optB88-vdW": [1.4, -1.92, -2.54, -3.15], "RPBE": [0.7, -2.62, -3.23, -3.84]}, "agreement": "The functionals agree on the sign at 300 °C, where they differ by up to 1.27 eV, or 51% of its mean size.", "by_other_methods": {"about": "Enthalpy at 298 K, partly from measurement. The gases and the solid's free atoms are in each method, in Gaussians, with rev-vdW-DF2's vibrations. The atoms condense by their elements' measured enthalpies of sublimation (CRC Handbook, 2000), and a compound forms from its elements in rev-vdW-DF2. It has no spin–orbit coupling, whose lowering of a heavy atom would put deposition further downhill. No rate or simulation uses it. Against the tabulated enthalpies of 12 reductions of gaseous halides and oxides by H₂, the mean absolute error was 0.46 eV (20% of the mean size) in ωB97M-V, 0.55 (23%) in ωB97M(2) and 0.35 (15%) in CCSD(T). So ωB97M-V missed our pass mark (0.5 eV and 15%). On the 26 reactions by which the slabs' methods were checked, the mean absolute error was 0.72 eV (21% of the mean size) in ωB97M-V, 0.85 (25%) in ωB97M(2) and 0.32 (9.4%) in CCSD(T). On the 3 that burn ligands, the mean absolute error was 1.68 eV (2.7% of the mean size) in ωB97M-V, 1.68 (2.7%) in ωB97M(2) and 0.32 (2.1%) in CCSD(T) (on the 1 that gave a value). No scored case had Rh or Ir.", "enthalpy_at_25_°C_eV": {"CCSD(T)": 1.75, "ωB97M-V": 1.53, "ωB97M(2)": 2.39}}}, "doses": [{"dose": "Ir(C2H4)2Cp", "sum": "Ir(C2H4)2Cp(g) + 5 H* → Ir(s) + 9/2 C2H4(g)", "steps": [{"step": "Ir(C2H4)2Cp(g) → Ir(C2H4)2(Cp)*", "rev-vdW-DF2": [-1.07, 0.0, 3.7, 3.6, 3.6], "r²SCAN+rVV10": [-1.4, 0.0, 3.7, 3.6, 3.6], "optB88-vdW": [-1.12, 0.0, 3.7, 3.6, 3.6], "RPBE": [0.33, 0.33, -5.7, -5.0, -4.4]}, {"step": "Ir(C2H4)2(Cp)* → Ir(cyclo[CCHCHCHCH])(C2H4)2* + H*", "note": "Its lowest proposed path had no saddle. Any further barrier is the height of a pose on that path over the lowest one.", "rev-vdW-DF2": [-2.71, 0.16, 11.9, 12.1, 12.3], "r²SCAN+rVV10": [-3.01, 0.17, 11.8, 12.1, 12.2], "optB88-vdW": [-2.52, 0.18, 11.7, 12.0, 12.1], "RPBE": [-1.62, 0.3, 10.5, 11.0, 11.3], "log10_prefactor": 13.6}, {"step": "Ir(cyclo[CCHCHCHCH])(C2H4)2* → Ir(C2H4)2* + cyclo[CCHCHCHCH]*", "rev-vdW-DF2": [0.58, 0.83, 5.3, 6.8, 7.8], "r²SCAN+rVV10": [0.5, 0.88, 4.7, 6.3, 7.4], "optB88-vdW": [0.6, 0.73, 6.3, 7.6, 8.5], "RPBE": [0.51, 0.69, 6.7, 8.0, 8.9], "bonds_at_the_saddle": "Ir–C 3.17 Å", "log10_prefactor": 14.0}, {"step": "Ir(C2H4)2* → Ir(C2H4)* + C2H4*", "rev-vdW-DF2": [-0.24, 0.26, 10.0, 10.4, 10.7], "r²SCAN+rVV10": [-0.21, 0.28, 9.7, 10.2, 10.5], "optB88-vdW": [-0.24, 0.27, 9.8, 10.3, 10.6], "RPBE": [-0.31, 0.32, 9.4, 9.9, 10.2], "bonds_at_the_saddle": "Ir–C 2.86 Å", "log10_prefactor": 12.7}, {"step": "cyclo[CCHCHCHCH]* → CHCHCHCHC*", "rev-vdW-DF2": [-0.77, 0.88, 4.1, 5.6, 6.8], "r²SCAN+rVV10": [-0.87, 0.86, 4.3, 5.9, 7.0], "optB88-vdW": [-0.73, 0.92, 3.6, 5.3, 6.5], "RPBE": [-0.75, 0.9, 3.9, 5.5, 6.7], "bonds_at_the_saddle": "C–C 2.00 Å", "log10_prefactor": 13.4}, {"step": "CHCHCHCHC* → CCHCHCHC* + H*", "rev-vdW-DF2": [-0.17, 0.52, 9.1, 9.9, 10.5], "r²SCAN+rVV10": [-0.21, 0.49, 9.4, 10.2, 10.7], "optB88-vdW": [-0.2, 0.55, 8.8, 9.7, 10.3], "RPBE": [-0.25, 0.49, 9.4, 10.1, 10.7], "bonds_at_the_saddle": "C–H 1.32 Å", "log10_prefactor": 14.4}, {"step": "CCHCHCHC* → CHCHCHC* + C*", "rev-vdW-DF2": [0.59, 1.66, -4.9, -1.9, 0.2], "r²SCAN+rVV10": [0.45, 1.64, -4.8, -1.8, 0.3], "optB88-vdW": [0.71, 1.67, -5.1, -2.1, 0.1], "RPBE": [0.73, 1.72, -5.6, -2.5, -0.3], "bonds_at_the_saddle": "C–C 2.58 Å", "log10_prefactor": 12.6}, {"step": "CHCHCHC* → CCHCHC* + H*", "rev-vdW-DF2": [-0.28, 0.32, 11.0, 11.4, 11.7], "r²SCAN+rVV10": [-0.36, 0.27, 11.6, 11.9, 12.1], "optB88-vdW": [-0.21, 0.43, 9.9, 10.5, 11.0], "RPBE": [-0.22, 0.39, 10.3, 10.8, 11.2], "bonds_at_the_saddle": "C–H 1.46 Å", "log10_prefactor": 14.3}, {"step": "CCHCHC* → CHCHC* + C*", "rev-vdW-DF2": [0.53, 1.65, -3.9, -0.9, 1.2], "r²SCAN+rVV10": [0.42, 1.69, -4.3, -1.3, 0.9], "optB88-vdW": [0.54, 1.65, -4.0, -0.9, 1.2], "RPBE": [0.57, 1.69, -4.3, -1.2, 0.9], "bonds_at_the_saddle": "C–C 2.13 Å", "log10_prefactor": 13.6}, {"step": "Ir(C2H4)* → Ir* + C2H4*", "rev-vdW-DF2": [0.68, 1.09, 0.6, 2.5, 3.9], "r²SCAN+rVV10": [0.74, 1.11, 0.4, 2.4, 3.8], "optB88-vdW": [0.67, 1.12, 0.3, 2.3, 3.7], "RPBE": [1.04, 1.48, -3.6, -0.9, 1.0], "bonds_at_the_saddle": "Ir–C 2.36 Å", "log10_prefactor": 12.1}, {"step": "CHCHC* → CHC* + CH*", "rev-vdW-DF2": [0.0, 1.27, 0.6, 2.9, 4.5], "r²SCAN+rVV10": [-0.08, 1.32, 0.2, 2.5, 4.1], "optB88-vdW": [0.05, 1.3, 0.4, 2.7, 4.3], "RPBE": [0.01, 1.29, 0.5, 2.8, 4.4], "bonds_at_the_saddle": "C–C 2.00 Å", "log10_prefactor": 14.1}, {"step": "CHC* → CH* + C*", "rev-vdW-DF2": [-0.72, 0.72, 5.1, 6.4, 7.3], "r²SCAN+rVV10": [-0.79, 0.73, 5.1, 6.4, 7.3], "optB88-vdW": [-0.68, 0.74, 5.0, 6.3, 7.2], "RPBE": [-0.65, 0.76, 4.8, 6.1, 7.1], "bonds_at_the_saddle": "C–C 2.29 Å", "log10_prefactor": 12.8}, {"step": "C* + H* → CH*", "times": "3", "rev-vdW-DF2": [-0.47, 0.63, 6.5, 7.6, 8.4], "r²SCAN+rVV10": [-0.37, 0.68, 6.0, 7.2, 8.1], "optB88-vdW": [-0.5, 0.66, 6.2, 7.3, 8.2], "RPBE": [-0.54, 0.62, 6.6, 7.7, 8.5], "bonds_at_the_saddle": "C–H 1.53 Å", "log10_prefactor": 13.2}, {"step": "2 CH* → C2H2*", "times": "5/2", "rev-vdW-DF2": [0.63, 1.26, -0.6, 1.8, 3.5], "r²SCAN+rVV10": [0.71, 1.31, -1.2, 1.3, 3.0], "optB88-vdW": [0.56, 1.23, -0.3, 2.0, 3.6], "RPBE": [0.58, 1.23, -0.3, 2.0, 3.6], "bonds_at_the_saddle": "C–C 2.33 Å", "log10_prefactor": 12.9}, {"step": "C2H2* + H* → CH2CH*", "times": "5/2", "rev-vdW-DF2": [0.35, 0.67, 5.7, 6.9, 7.8], "r²SCAN+rVV10": [0.48, 0.69, 5.4, 6.7, 7.6], "optB88-vdW": [0.29, 0.71, 5.3, 6.6, 7.5], "RPBE": [0.29, 0.67, 5.7, 6.9, 7.8], "bonds_at_the_saddle": "C–H 1.37 Å", "log10_prefactor": 12.8}, {"step": "CH2CH* + H* → C2H4*", "times": "5/2", "rev-vdW-DF2": [0.17, 0.45, 8.0, 8.8, 9.4], "r²SCAN+rVV10": [0.25, 0.45, 8.0, 8.8, 9.4], "optB88-vdW": [0.08, 0.48, 7.6, 8.5, 9.2], "RPBE": [0.06, 0.45, 8.0, 8.8, 9.4], "bonds_at_the_saddle": "C–H 1.48 Å", "log10_prefactor": 12.7}, {"step": "C2H4* → C2H4(g)", "times": "9/2", "rev-vdW-DF2": [1.39, 1.39, 2.7, 5.1, 6.8], "r²SCAN+rVV10": [1.6, 1.6, 0.4, 3.2, 5.2], "optB88-vdW": [1.35, 1.35, 3.1, 5.5, 7.1], "RPBE": [0.61, 0.61, 11.0, 12.0, 12.7], "log10_prefactor": 17.3}, {"step": "Ir* → Ir(s)", "reaction_energy_eV": {"rev-vdW-DF2": -1.83, "r²SCAN+rVV10": -1.93, "optB88-vdW": -1.73, "RPBE": -1.72}}]}, {"dose": "CH3CH(CH3)OH", "sum": "5/2 CH3CH(CH3)OH(g) → 5/2 CH3C(CH3)O(g) + 5 H*", "steps": [{"step": "CH3CH(CH3)OH(g) → CH3CH(CH3)OH*", "times": "5/2", "rev-vdW-DF2": [-0.86, 0.0, 5.0, 5.0, 4.9], "r²SCAN+rVV10": [-1.09, 0.0, 5.0, 5.0, 4.9], "optB88-vdW": [-0.91, 0.0, 5.0, 5.0, 4.9], "RPBE": [0.03, 0.03, 0.3, 0.6, 0.8]}, {"step": "CH3CH(CH3)OH* → CH3CH(CH3)O* + H*", "times": "5/2", "rev-vdW-DF2": [0.05, 0.71, 7.0, 8.0, 8.6], "r²SCAN+rVV10": [-0.05, 0.75, 6.6, 7.6, 8.3], "optB88-vdW": [0.05, 0.75, 6.6, 7.6, 8.3], "RPBE": [0.33, 0.9, 5.0, 6.3, 7.2], "bonds_at_the_saddle": "O–H 1.46 Å", "log10_prefactor": 14.2}, {"step": "CH3CH(CH3)O* → CH3C(CH3)O* + H*", "times": "5/2", "rev-vdW-DF2": [-0.27, 0.25, 12.0, 12.2, 12.4], "r²SCAN+rVV10": [-0.34, 0.25, 12.0, 12.2, 12.4], "optB88-vdW": [-0.19, 0.28, 11.7, 11.9, 12.1], "RPBE": [-0.04, 0.2, 12.5, 12.6, 12.7], "bonds_at_the_saddle": "C–H 1.54 Å", "log10_prefactor": 14.4}, {"step": "CH3C(CH3)O* → CH3C(CH3)O(g)", "times": "5/2", "rev-vdW-DF2": [0.82, 0.82, 10.6, 12.0, 13.0], "r²SCAN+rVV10": [1.09, 1.09, 7.7, 9.6, 10.9], "optB88-vdW": [0.81, 0.81, 10.7, 12.1, 13.0], "RPBE": [-0.49, 0.0, 13.0, 13.1, 13.1], "log10_prefactor": 19.2}]}]}, "competing_reactions": {"fastest_steps_of_each_reactant_and_ligand": {"Ir(C2H4)2(Cp)*": [{"step": "Ir(C2H4)2(Cp)* → Ir(cyclo[CCHCHCHCH])(C2H4)2* + H*", "values": "as above"}, {"step": "Ir(C2H4)2(Cp)* → Ir(C2H4)2Cp(g)", "rev-vdW-DF2": [1.07, 1.07, 7.5, 9.4, 10.7], "r²SCAN+rVV10": [1.4, 1.4, 4.0, 6.5, 8.2], "optB88-vdW": [1.12, 1.12, 6.9, 8.9, 10.3], "RPBE": [-0.33, 0.0, 13.0, 13.1, 13.1], "log10_prefactor": 18.8}, {"step": "Ir(C2H4)2(Cp)* → Ir(C2H4)2* + (Cp)*", "note": "Its top isn't a converged saddle, but is held where a learned potential's was.", "rev-vdW-DF2": [-2.73, 0.56, 8.2, 9.2, 9.9], "r²SCAN+rVV10": [-3.06, 0.61, 7.7, 8.8, 9.5], "optB88-vdW": [-2.58, 0.62, 7.6, 8.7, 9.5], "RPBE": [-1.78, 0.76, 6.1, 7.5, 8.4], "log10_prefactor": 14.1}], "CH3CH(CH3)OH*": [{"step": "CH3CH(CH3)OH* → CH3CH(CH3)OH(g)", "rev-vdW-DF2": [0.86, 0.86, 8.1, 9.6, 10.6], "r²SCAN+rVV10": [1.09, 1.09, 5.7, 7.6, 8.9], "optB88-vdW": [0.91, 0.91, 7.6, 9.1, 10.2], "RPBE": [-0.03, 0.0, 13.0, 13.1, 13.1], "log10_prefactor": 17.2}, {"step": "CH3CH(CH3)OH* → CH3CH(CH3)O* + H*", "values": "as above"}, {"step": "CH3CH(CH3)OH* → CH3C(CH3)OH* + H*", "rev-vdW-DF2": [-0.17, 0.8, 6.6, 7.8, 8.7], "r²SCAN+rVV10": [-0.3, 0.85, 6.1, 7.4, 8.4], "optB88-vdW": [-0.1, 0.86, 5.9, 7.3, 8.3], "RPBE": [0.25, 0.94, 5.1, 6.6, 7.7], "bonds_at_the_saddle": "C–H 1.86 Å", "log10_prefactor": 14.9}], "C2H4*": [{"step": "C2H4* → CH2CH* + H*", "rev-vdW-DF2": [-0.17, 0.28, 10.9, 11.2, 11.4], "r²SCAN+rVV10": [-0.25, 0.2, 11.7, 11.8, 12.0], "optB88-vdW": [-0.08, 0.4, 9.6, 10.1, 10.5], "RPBE": [-0.06, 0.39, 9.7, 10.2, 10.6], "bonds_at_the_saddle": "C–H 1.48 Å", "log10_prefactor": 13.6}, {"step": "C2H4* → C2H4(g)", "values": "as above"}, {"step": "C2H4* → 2 CH2*", "rev-vdW-DF2": [0.34, 1.45, -1.7, 0.9, 2.8], "r²SCAN+rVV10": [0.27, 1.45, -1.7, 0.9, 2.8], "optB88-vdW": [0.41, 1.52, -2.4, 0.4, 2.3], "RPBE": [0.42, 1.54, -2.6, 0.2, 2.1], "bonds_at_the_saddle": "C–C 2.07 Å", "log10_prefactor": 13.7}], "(Cp)*": [{"step": "(Cp)* → cyclo[CCHCHCHCH]* + H*", "rev-vdW-DF2": [0.6, 1.15, 2.8, 4.7, 6.0], "r²SCAN+rVV10": [0.56, 1.15, 2.8, 4.7, 6.0], "optB88-vdW": [0.66, 1.21, 2.1, 4.1, 5.6], "RPBE": [0.68, 1.21, 2.2, 4.2, 5.6], "bonds_at_the_saddle": "C–H 1.57 Å", "log10_prefactor": 14.8}, {"step": "(Cp)* → CHCHCHCHCH*", "rev-vdW-DF2": [0.11, 1.13, 1.6, 3.7, 5.1], "r²SCAN+rVV10": [0.09, 1.17, 1.3, 3.4, 4.8], "optB88-vdW": [0.15, 1.19, 1.0, 3.2, 4.7], "RPBE": [0.19, 1.21, 0.9, 3.0, 4.5], "bonds_at_the_saddle": "C–C 2.02 Å", "log10_prefactor": 13.6}]}, "the_precursor_alone": {"about": "One dose and purge of the precursor on the clean face at 400 °C, in rev-vdW-DF2's simulation.", "gases_given_off_less_taken_up_per_nm2": {"H2(g)": 7.0, "Ir(C2H4)2Cp(g)": -1.9, "C2H4(g)": 0.46}, "left_on_each_nm2": {"CCHCHC*": 2.9, "CCHCHCHC*": 0.77, "C*": 0.15}, "one_of_its_routes": "Ir(C2H4)2Cp(g) → Ir(s) + CCHCHCHC* + 2 C2H4(g) + H2(g)", "steps": [{"step": "Ir(C2H4)2Cp(g) → Ir(C2H4)2(Cp)*", "values": "as above"}, {"step": "Ir(C2H4)2(Cp)* → Ir(cyclo[CCHCHCHCH])(C2H4)2* + H*", "values": "as above"}, {"step": "Ir(cyclo[CCHCHCHCH])(C2H4)2* → Ir(C2H4)2* + cyclo[CCHCHCHCH]*", "values": "as above"}, {"step": "Ir(C2H4)2* → Ir(C2H4)* + C2H4*", "values": "as above"}, {"step": "cyclo[CCHCHCHCH]* → CHCHCHCHC*", "values": "as above"}, {"step": "CHCHCHCHC* → CCHCHCHC* + H*", "values": "as above"}, {"step": "Ir(C2H4)* → Ir* + C2H4*", "values": "as above"}, {"step": "C2H4* → C2H4(g)", "times": "2", "values": "as above"}, {"step": "2 H* → H2*", "rev-vdW-DF2": [0.96, 1.01, 4.0, 6.0, 7.3], "r²SCAN+rVV10": [1.18, 1.19, 2.2, 4.4, 6.0], "optB88-vdW": [0.88, 0.95, 4.7, 6.5, 7.8], "RPBE": [0.77, 0.93, 4.9, 6.7, 7.9], "bonds_at_the_saddle": "H–H 0.76 Å", "log10_prefactor": 14.9}, {"step": "H2* → H2(g)", "rev-vdW-DF2": [0.05, 0.05, 11.1, 11.0, 11.0], "r²SCAN+rVV10": [0.06, 0.06, 11.0, 10.9, 10.9], "optB88-vdW": [0.06, 0.06, 11.0, 10.9, 10.9], "RPBE": [-0.02, 0.0, 11.8, 11.6, 11.5], "log10_prefactor": 11.4}, {"step": "Ir* → Ir(s)", "values": "as above"}]}, "by_thermodynamics": {"about": "Each reactant's most favourable overall reaction by itself or with the film, whatever its rate, among the calculated solids and this network's gases, by rev-vdW-DF2's free energy at 300 °C.", "Ir(C2H4)2Cp": {"reaction": "Ir(C2H4)2Cp(g) → Ir(s) + 23/4 C(s) + 13/4 CH4(g)", "electronic energy, and free energy at 200, 300 and 400 °C with each gas at 1 bar, in eV": {"rev-vdW-DF2": [-5.13, -6.44, -6.68, -6.92], "r²SCAN+rVV10": [-5.27, -6.58, -6.82, -7.06], "optB88-vdW": [-5.21, -6.52, -6.77, -7.0], "RPBE": [-4.32, -5.63, -5.88, -6.11]}, "agreement": "The functionals agree on the sign at 300 °C, where they differ by up to 0.94 eV, or 14% of its mean size."}, "CH3CH(CH3)OH": {"reaction": "CH3CH(CH3)OH(g) → 1/2 C(s) + 1/2 CO2(g) + 2 CH4(g)", "electronic energy, and free energy at 200, 300 and 400 °C with each gas at 1 bar, in eV": {"rev-vdW-DF2": [-0.65, -1.7, -1.89, -2.07], "r²SCAN+rVV10": [-0.63, -1.68, -1.87, -2.05], "optB88-vdW": [-0.7, -1.75, -1.94, -2.12], "RPBE": [-0.94, -1.99, -2.18, -2.36]}, "agreement": "The functionals agree on the sign at 300 °C, where they differ by up to 0.31 eV, or 16% of its mean size."}}, "decomposition_in_the_gas": {"method": "Single points in Gaussian bases in our DFT code, on PBE0-D3(BJ) structures, for the single steps that a search with the learned potential OrbMol-v2 found likeliest. Saddles have transition-state theory's rates, and bonds that break without one a ceiling, from rejoining at every collision. The rates are for 10 Pa of the vapour in 100 Pa of N2, and are forward ones alone, so less is lost where the products rejoin. Surfaces, chains and routes of several steps aren't counted, and can be far faster. Against 5 measured rates of silanes' and aluminium alkyls' eliminations at high pressure, the rates were off by a mean factor of 18.1 in ωB97M-V, 19.8 in PBE0-D3(BJ) and 86.0 in r²SCAN-D4. As free-energy barriers, in ωB97M-V, 8 differences between them of over 0.2 eV (0.68 on average) were 29% off, and 100% had the right sign. So ωB97M-V missed our pass mark (tenfold, with differences under 50% off and 85% right in sign). No transition metal's rate was checked, nor the slowing at low pressure. These rates aren't in the simulation.", "Ir(C2H4)2Cp": {"fastest_at_400_°C": "Ir(C2H4)2Cp → Ir(C2H4)Cp + C2H4", "log10 of a ceiling on the calculated channels' forward rate per second at 200, 300 and 400 °C": {"ωB97M-V": [-3.6, 0.2, 2.9], "PBE0-D3(BJ)": [-4.6, -0.6, 2.2], "r²SCAN-D4": [-4.5, -0.5, 2.4], "ωB97M(2)": [-5.3, -1.1, 1.8], "CCSD(T)": [-4.0, -0.1, 2.7]}}, "CH3CH(CH3)OH": {"fastest_at_400_°C": "CH3CH(CH3)OH → CH3CHCH2 + H2O", "log10 of the calculated channels' forward rate per second at 200, 300 and 400 °C": {"ωB97M-V": [-16.1, -10.9, -7.3], "PBE0-D3(BJ)": [-15.7, -10.5, -6.9], "r²SCAN-D4": [-14.0, -9.2, -5.6], "ωB97M(2)": [-16.6, -11.3, -7.6], "CCSD(T)": [-16.9, -11.6, -7.8]}}}}, "simulated_growth": {"about": "Simulated every 25 °C. Growth is the metal's atoms a nm² in the last cycle, and counts from 0.15. It's unlimited, as in chemical vapour deposition, if it's over 30 or if a dose of the precursor by itself still deposits over a quarter as much after 200 to 1,900 s of it, on the shared steps, which lack any traps or routes that this cycle's add. That deposit may then still be changing, by tenfold or more. What one reactant deposits otherwise is named at about that share, and etching is a net loss of the metal. Such rates assume an endless supply of gas. Self-limited growth needn't be saturated, since the cycle may clear the residues that stop a reactant by itself. A window is where growth is self-limited, the metal's share of the deposit is within 9 at.% of the film's, the precursor doesn't go on depositing with its residues, and no foreign solid is named. One is named only if it's favoured at the end of every dose (in unlimited growth, of the precursor's), among the elements and the incomplete set of compounds, nearly all binary, that were calculated. The face also has to hold over one atom a nm² of each of its foreign elements, even if only in whole ligands, so a solid may be favoured within a window too. Of several, the one that gains most for each of its atoms is named, though another may be more stable. All four functionals put every checked deposition from a halide, a carbonyl or RuO4 too far uphill, by about half of its enthalpy's mean size, so a lack of growth, or etching, may be false even where they agree.", "doubt": "The precursor's carbon has no sink in the model's main runs, so any that stays shuts the face, and limits the growth by assumption. A lack of deposition by the precursor alone, or a window's upper end, is therefore no sign that it's stable. In the other limit, if its carbon can also become graphite with no barrier, which may be too easy, the precursor alone first goes on depositing at 400 °C in rev-vdW-DF2. Only bare C atoms and chains become graphite, so any other fragments can jam the face, and delay that by over 100 K.", "rev-vdW-DF2": {"outcomes": {"50 to 650 °C": "no growth of Ir, with solid C favoured"}, "°C": [100, 150, 200, 250, 300, 350, 400], "Ir in a cycle": [0, 0, 0, 0, 0, 0, 0], "Ir from the precursor alone, with no sink for its carbon": [0, 0.0092, 0.013, 0, 0, 0, 0], "Ir from the precursor alone, if its residues can form solids, and its carbon graphite, with no barrier": [0, 0.0069, 0.0083, 0, 0, 0, 3.0], "C left in broken ligands by its first dose": [9.1, 8.0, 11, 13, 15, 16, 16], "at_400_°C_where_the_cycles_give_no_growth": {"left_on_each_nm2": {"CCHCHC*": 4.3}}}, "r²SCAN+rVV10": {"outcomes": {"50 to 650 °C": "no growth of Ir, with solid C favoured"}, "°C": [100, 150, 200, 250, 300, 350, 400], "Ir in a cycle": [0, 0.01, 0, 0, 0, 0, 0], "Ir from the precursor alone, with no sink for its carbon": [0, 0, 0.0091, 0, 0, 0, 0], "Ir from the precursor alone, if its residues can form solids, and its carbon graphite, with no barrier": [0, 0.0053, 0.0053, 0, 0, 0, 0.017], "C left in broken ligands by its first dose": [9.2, 9.1, 9.8, 14, 16, 16, 16], "at_400_°C_where_the_cycles_give_no_growth": {"left_on_each_nm2": {"CCHCHC*": 4.2, "CCHCHCHC*": 0.14}}}, "optB88-vdW": {"outcomes": {"50 to 625 °C": "no growth of Ir, with solid C favoured", "650 °C": "self-limited growth, with solid C favoured"}, "°C": [100, 150, 200, 250, 300, 350, 400], "Ir in a cycle": [0, 0.0079, 0, 0, 0, 0, 0], "Ir from the precursor alone, with no sink for its carbon": [0, 0.0074, 0.0082, 0, 0, 0, 0], "Ir from the precursor alone, if its residues can form solids, and its carbon graphite, with no barrier": [0, 0.014, 0.0059, 0, 0, 0, 2.9], "still_changing_in_the_last_cycle": "225 °C", "C left in broken ligands by its first dose": [8.9, 5.6, 7.0, 14, 15, 15, 16], "at_400_°C_where_the_cycles_give_no_growth": {"left_on_each_nm2": {"CCHCHC*": 4.4}}}, "RPBE": {"outcomes": {"50 to 650 °C": "no growth of Ir"}, "°C": [100, 150, 200, 250, 300, 350, 400], "Ir in a cycle": [0, 0, 0, 0, 0, 0, 0], "Ir from the precursor alone, with no sink for its carbon": [0, 0, 0, 0, 0, 0, 0], "Ir from the precursor alone, if its residues can form solids, and its carbon graphite, with no barrier": [0, 0, 0, 0, 0, 0, 0], "C left in broken ligands by its first dose": [0, 0, 0, 0, 0, 0, 0], "at_400_°C_where_the_cycles_give_no_growth": {"left_on_each_nm2": {}, "most_limiting_step": "Ir(C2H4)2(Cp)* → Ir(cyclo[CCHCHCHCH])(C2H4)2* + H*, in the dose and purge of Ir(C2H4)2Cp. Its barrier on the bare face is 0.30 eV. Made ten times faster both ways, it raises the growth a few cycles later from 1.5e-05 to 0.00014, the most of 23 tried that pile up no residue. Over the last 20 of 200 more cycles the mean growth is 0.00013 with that haste, and 1.5e-05 without."}}, "rev-vdW-DF2, if every adsorbate crowds every other": {"50 to 650 °C": "no growth of Ir, with solid C favoured"}}, "one_simulated_cycle": {"about": "Cycle 100 of rev-vdW-DF2's simulation at 400 °C, on each nm². Only the largest amounts are given.", "doses": [{"dose": "Ir(C2H4)2Cp", "gases_given_off_less_taken_up": {}, "left_after_its_purge": {"CCHCHC*": 4.3}}, {"dose": "CH3CH(CH3)OH", "gases_given_off_less_taken_up": {}, "left_after_its_purge": {"CCHCHC*": 4.3}}]}, "simulated_window_up_to_400_°C": {"rev-vdW-DF2": "none", "r²SCAN+rVV10": "none", "optB88-vdW": "none", "RPBE": "none", "agreement": "No functional has one.", "rev-vdW-DF2, if every adsorbate crowds every other": "none"}}